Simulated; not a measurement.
{"fragment": "SiH4", "formula": "SiH4", "covered_by": "Cl*, 9 in the cell, or 7.8 a nm²", "face": "NiSi₂(111)", "about": "Part of a network of reactions for the thermal atomic layer deposition of NiSi2 on itself. The slab was cut from the crystal at rev-vdW-DF2's lattice (a = 5.437 Å), and is 10.9 Å thick, with its lowest 50% of atoms held and Si outermost. In rev-vdW-DF2 it had the lowest surface energy of 18 endings of 9 low-index faces that aren't polar, each in its smallest cell, at chemical potentials midway between those of the film's equilibria with its two neighbouring solids. In rev-vdW-DF2's tests of this slab with Cl, CO and an adatom, a finer k-mesh than the energies' moved an energy of adsorption by up to 0.02 eV (2.5%), a wider cell (where the site was the same) by 0.009 eV (1.1%), and more held layers by 0.01 eV (1.2%), where the percentages are of those energies' mean size.", "method": "Plane-wave PAW DFT in our DFT code. rev-vdW-DF2 made the structures and vibrations, from starts that learned potentials proposed, and r²SCAN+rVV10, optB88-vdW and RPBE are single points on those structures. optB88-vdW is close kin to rev-vdW-DF2, so their agreement shows little. RPBE has no dispersion, so it binds large fragments too weakly, to the slab and to each other. A star marks what is adsorbed. Energies are electronic, with no zero-point energy unless they say so. PET-MAD ran with D3 dispersion. The slab is Ni36Si72, with its lowest 54 atoms held, in a cell of 1.15 nm² by 30 Å, with a dipole correction. Its k-mesh is 2×2 shifted for structures and 3×3 shifted for energies, which are extrapolated from a Gaussian smearing of 0.2 eV. Each energy had a search for lower electronic states. rev-vdW-DF2's also tested for a magnet, and the other methods have spin only where it found one. In a bond or a structure the slab's atoms are marked (s) and the layer's (l), and z is from the slab's highest atom under the layer alone. Atoms count as bonded within 1.22 times the sum of their covalent radii plus 0.1 Å, and hollows of different stacking aren't told apart. Wavenumbers are with the slab held still, so by the reduced mass the stretch of a bond to one of its atoms is too low, by up to about half where that atom is much the lighter. The layer is held still too, so the stretch of a heavy atom's bond to one of its light atoms can be several times too low. The layer's copies are spectators, and whatever the equation names is added to them. Every structure has that same count, which stay whole on the slab but are arranged anew, and its energy is taken against the layer alone, as its own search arranged it, which needn't be the lowest way. What is added can squeeze the spectators into the rest of a small cell, which can cost more than on a wide face at this coverage. Only a metal atom that is added, bare or in a complex, may bond to spectators, and not if one of its ligands is their like. Any other bond to one counts as another species, and so as another step. Whether such a layer would form, or last at a process's temperature, isn't tested here.", "the_layer_alone_in_rev-vdW-DF2": {"copies_by_their_bonds": {"Cl to 1 Si": 9}}, "known_errors": ["Against 9 binding energies of H, O and small molecules on Ru, Rh and Ir, derived from measurements, the mean absolute error was 0.33 eV (29% of the mean size) in rev-vdW-DF2, 0.49 (43%) in r²SCAN+rVV10, 0.33 (29%) in optB88-vdW and 0.29 (25%) in RPBE. In rev-vdW-DF2, all of them were too strong. RPBE's error is mostly that of NH₃ and two alkanes, which it binds too weakly or not at all. In rev-vdW-DF2, 7 differences between them of over 0.2 eV (0.61 on average) were 25% off, and 100% had the right sign. So rev-vdW-DF2 missed our pass mark (0.2 eV and 25%, with differences under 50% off and 85% right in sign). Trends between faces are barely tested. No measured case had a halogen, a precursor or a large ligand, or was on Mo or a compound.", "That check is of clean faces. Among spectators only two values were checked, water's binding among O on Ru and CO's barrier to burning among O on Rh (with 0.44 of a layer, against the measured 0.5), and the mean absolute error was 0.18 eV (20% of the mean size) in rev-vdW-DF2, 0.33 (37%) in r²SCAN+rVV10, 0.18 (21%) in optB88-vdW and 0.27 (30%) in RPBE. These are too few for a pass.", "A lower arrangement may exist. A fragment that is no step's reactant has seldom had such a start.", "Of 161 random states and tops on covered faces, a search twice as long from another seed found one lower by over 0.1 eV for 29 (18%), by 1.12 eV at most, and only a higher one for 25. It found one for 1 of the 2 that had none.", "In 14 random cases with no spin in the narrower cells, VASP's r²SCAN+rVV10 gave the saddles' heights over their two ends within 0.008 eV of this program's on average (1.0% of their mean size), and 0.04 eV at worst."], "search": "The learned potential PET-MAD relaxed 56 starts, and then 32 changes to the lowest. The starts brought the free molecule down onto the layer or into a hole in it, or took its poses from the clean face, so a lower form may lie behind a barrier. Another learned potential relaxed the lowest again. DFT relaxed 3 of the proposed structures.", "reaction": "SiH4(g) → SiH4*", "its_energy_eV": {"covered": {"rev-vdW-DF2": -0.14, "r²SCAN+rVV10": -0.15, "optB88-vdW": -0.21, "RPBE": 0.06, "range": "0.27 eV, 193% of their mean size (0.07 eV without RPBE)", "signs": "differ, but only by RPBE's"}, "clean": {"rev-vdW-DF2": -0.21, "r²SCAN+rVV10": -0.2, "optB88-vdW": -0.26, "RPBE": 0.09}}, "rise_from_the_clean_face_eV": {"rev-vdW-DF2": 0.06, "r²SCAN+rVV10": 0.06, "optB88-vdW": 0.05, "RPBE": -0.04, "range": "0.10 eV, of values near zero (0.01 eV without RPBE)", "signs": "differ, but only by RPBE's"}, "in_rev-vdW-DF2": {"bonded": "it lies clear of the slab", "bonded_on_the_clean_face": "no bond to the slab", "bonds_to_the_slab_Å": "none, and the nearest contact is 5.24 Å", "own_bonds_Å": {"Si1–H2": 1.49, "Si1–H3": 1.49, "Si1–H4": 1.49, "Si1–H5": 1.49}, "bader_charge_e": 0.01, "bader_charges_e": {"Si1": 2.62, "H2": -0.66, "H3": -0.65, "H4": -0.65, "H5": -0.65}, "work_function_eV": {"the_layer_alone": 5.79, "with_it": 5.79}, "wavenumbers_cm-1": "22 28 56 67 99 105 881 883 885 946 947 2167 2177 2177 2181", "to_the_nearest_spectators_Å": ["Si1–Cl(l) 3.97", "Si1–Cl(l) 3.99", "Si1–Cl(l) 3.99"], "structure_Å": "Si1 0.00 0.00 5.37; H2 0.00 0.00 6.86; H3 0.00 -1.40 4.87; H4 1.22 0.70 4.87; H5 -1.21 0.71 4.87; Cl(l) -1.91 -1.10 2.06; Cl(l) 0.01 2.23 2.07; Cl(l) 1.94 -1.10 2.07"}, "run_times": ["a search for a fragment's layers with the learned potential PET-MAD (126 atoms): 3,204 s on 16 vCPUs (AMD EPYC).", "anneals by molecular dynamics, and relaxations with a learned potential, and not DFT (117 atoms): 28 s on one shared H100.", "relaxations with a learned potential, and not DFT, 2 runs (117 to 122 atoms): 1 s each on one shared H100.", "rev-vdW-DF2 relaxation of a slab in our DFT code, 4 runs (117 to 122 atoms): 87 to 497 s each on 16 vCPUs (AMD EPYC, Intel Xeon).", "rev-vdW-DF2 single point on a slab in our DFT code, with a search for lower electronic states, 4 runs (117 to 122 atoms): 42 to 847 s each on 16 vCPUs (AMD EPYC, Intel Xeon).", "a search for a fragment's poses with the learned potential PET-MAD (113 atoms): 165 s on 16 vCPUs (AMD EPYC).", "a search for a fragment's poses among spectators with the learned potential PET-MAD (122 atoms): 466 s on 16 vCPUs (AMD EPYC).", "r²SCAN+rVV10 single point on a slab in our DFT code, with a search for lower electronic states, 2 runs (117 to 122 atoms): 245 to 409 s each on 16 vCPUs (AMD EPYC, Intel Xeon).", "optB88-vdW single point on a slab in our DFT code, with a search for lower electronic states, 2 runs (117 to 122 atoms): 66 to 77 s each on 16 vCPUs (AMD EPYC).", "RPBE single point on a slab in our DFT code, with a search for lower electronic states, 2 runs (117 to 122 atoms): 54 to 216 s each on 16 vCPUs (AMD EPYC, Intel Xeon).", "rev-vdW-DF2 force constants of an adsorbate by finite differences in our DFT code (122 atoms): 563 s on 16 vCPUs (AMD EPYC)."]}